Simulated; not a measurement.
{"subject": "A step of wet etching: the Si–Si bond of SiH(SiH₃)₂–SiH₃, attacked in water by water, helped by HF, with 3 further water molecules", "context": "The cluster is a free molecule that stands for one site of silicon, with no lattice to hold it. The etchant is met in dilute HF. Clusters and etchants are crossed systematically, so this needn't be a workable etch, and one step's rate isn't a film's etch rate.", "cluster_smiles": "[SiH3][SiH:1]([SiH3])[SiH3:2]", "etchant_smiles": "[OH2:3].F", "numbered_atoms": "1 is the centre, 2 leaves it, and 3 or an atom like it attacks. Protons on N, O, S and halogens are free to move, so the names are of the starting forms.", "total_charge": 0, "method": {"search": "A learned potential (OrbMol-v2), with a correction for the solvent that we fitted to DFT, searched at random for the complexes, intermediates and saddles, with protons passing directly or by way of the other molecules. It kept only paths on which the named etchant breaks the named bond, though a water may bind the centre too, and which leave the cluster's other bonds whole. So an attack by another of the molecules, on another bond or on a capping group may be faster. Most of that search ran on a quicker network that we taught to copy the potential, which then refined the lowest. All structures are closed shells, so no path by way of radicals, or of the solid's own electrons and holes, was searched.", "structures_and_vibrations": "B3LYP-D4 in PySCF, in a C-PCM continuum of water with SMD's radii (but at least 2 Å for metals), then converged the lowest candidates, followed each saddle downhill to both its ends by relaxations in short steps, and gave the vibrations, by differences of its forces. Its basis is def2-SVP on H to F, and def2-TZVP on heavier atoms without the main groups' f functions, with diffuse functions on N, chalcogens and halogens. Every structure, vibration and energy here is from DFT or beyond. ", "energies": "Final energies are single points by PySCF, in the def2-TZVPD basis with density fitting, in SMD's continuum of water at 25 °C, with SMD18's radii for Br and I and at least 2 Å for each metal. Elements past Kr have def2's scalar-relativistic core potentials, and there is no other relativity, no spin–orbit coupling and no counterpoise correction. The second continuum is C-PCM, with 1.2 times the van der Waals radii (1.32 Å for H, and at least 2.4 Å for metals) and no surface tensions. The values in a vacuum are on the same structures. There most ions with two or more negative charges don't bind their last electrons, which only the basis holds in. CCSD(T) is a composite estimate of its basis limit in a vacuum, with ωB97M-V's solvation energy added: Hartree–Fock in quadruple zeta, MP2's correlation extrapolated from triple and quadruple zeta (both by PySCF), and Psi4's DLPNO-CCSD(T) less its local MP2 in triple zeta, with its normal cut-offs, but for a tight one on pairs and looser ones on triples. The bases are jun-cc-pV(n+d)Z for H, B to F and Al to Cl, cc-pwCVnZ for the d block, and aug-cc-pwCVnZ less its highest diffuse shell for the heavier p block, with core potentials from Cu on. The d block's outer cores and the heavier p block's d shells are correlated, and other cores are frozen. On 14 small reactions of ours, the local approximation was 0.014 eV (0.6% of their mean size) from canonical CCSD(T) on average, and at most 0.04 eV (3%), and bound every complex a little too weakly.", "charges_and_bond_orders": "Charges, Wiberg's bond orders (both in intrinsic atomic orbitals) and frontier levels are ωB97M-V's in SMD. Atoms are numbered by their lines in that point's own structure, and angles are in degrees.", "free_energies": "A free energy adds to each method's energy the zero-point and thermal terms of a rigid rotor and harmonic oscillator, with Grimme's free-rotor entropy for soft modes, at 1 mol/L. Each state is the lowest arrangement that was found for it, with no symmetry number or entropy of conformers, so values are for one bond. Changes of conformer and of hydrogen bonds, the moves of protons away from an intermediate's centre or within the reactants' and products' complexes, and a metal's uptake of water are all taken to be fast.", "barriers_and_rates": "The barrier is the largest rise in free energy along the path, from the separate reactants, their complex, or any intermediate that is reached before that rise's top. B3LYP-D4, with estimated thermal terms, judges which minima off the path are so reached. But where such a minimum seemed deep enough to raise the barrier, and its way in lay within about 30 kJ/mol of that top, ωB97M-V at 25 °C settles it for all methods. Every method's barrier is along the path that is lowest by ωB97M-V, which needn't be its own lowest. Rates are Eyring's, with no tunnelling or recrossing. The continuum is that of pure water at 25 °C at every temperature, which is a rough stand-in for a hot or concentrated bath, and its own entropy is counted in the energy. Bringing molecules together costs a gas's entropy here, so a barrier from the separate reactants probably grows too fast with temperature, by roughly 15 kJ/mol in 100 K, and these rates give no reliable activation energy."}, "known_errors": "These calculations missed their check against measurements, in every method. On 31 measured rates of molecules in water, ωB97M-V's barriers are 13 kJ/mol (17%) off on average, which is over a hundredfold in rate. It orders 49 of 53 clearly different pairs of molecules' rates rightly, but its differences are about as far off as the measured ones are large. Against 19 etch rates of Si, Ge and their compounds, each taken as one site's barrier, it's 27 kJ/mol (30%) off, and orders only 16 of 21 clear pairs rightly, so it doesn't predict selectivities. Its 22 activation energies are 30 kJ/mol (51%) too low on average. No molecule tested an oxidation, fluoride's attack on Si, or any bond of Si or Ge but Si–O, and nothing tested HfO₂, ZrO₂, a low-k film or any III–V compound but AlN. For Si–Si and Si–H bonds, ωB97M-V's barriers are 4 kJ/mol (5%) off on average against five etch rates of silicon, in baths with no oxidant. Water's own path also runs in such a bath, so a barrier above water's doesn't mean that this etchant slows the step. In our own tests, three new searches in place of the one, with an earlier and less thorough way of following them up, moved 102 barriers by 4 kJ/mol (6%) on average, 13 of them by over 10, and by at most 26. Converging and vibrating the structures again in a triple-zeta basis on every atom moved 21 smaller cases' barriers by 1.2 kJ/mol (1.4%) on average, and by at most 4. The forces leave out the grid's response. Adding it, on a finer grid, moved 34 structures' free energies by 0.3 kJ/mol on average (0.4% of a typical barrier), and by at most 3.", "separate_reactants": {"about": "The zero of every level is the cluster alone at 1 mol/L, and the etchant together with its waters at 1 mol/L, each in the continuum.", "cluster": {"centre": "Si2", "centre's_charge": -0.0, "centre's_neighbours": [{"atoms": "Si2–Si4", "group": "SiH₃, which leaves", "length_ang": 2.346, "bond_order": 1.0, "charge": 0.41}, {"atoms": "Si2–Si1", "group": "SiH₃", "length_ang": 2.346, "bond_order": 1.0, "charge": 0.41, "angle_from_the_leaving_atom": 110}, {"atoms": "Si2–Si3", "group": "SiH₃", "length_ang": 2.346, "bond_order": 1.0, "charge": 0.41, "angle_from_the_leaving_atom": 110}, {"atoms": "Si2–H8", "group": "H", "length_ang": 1.491, "bond_order": 0.96, "charge": -0.09, "angle_from_the_leaving_atom": 109}], "highest_filled_eV": -9.767, "lowest_empty_eV": 1.078}, "etchant_with_its_waters": {"molecules": "HF + 4 H₂O", "highest_filled_eV": -11.544, "imaginary_modes_counted_as_real_per_cm": ["13i"]}}, "mechanism": "direct: no adduct of the new group was found to lie on the path", "lowest_path_found": [{"point": "the reactants' complex", "molecules": "Si₄H₁₀ + HF + 4 H₂O", "free_energy_at_25_C_kJ_per_mol": {"ωB97M-V": 29.5, "PBE0-D3(BJ)": 29.6, "r²SCAN-D4": 29.3, "LC-ωPBE-D3(BJ)": 28.6, "CCSD(T)": 32.8, "ωB97M-V in C-PCM": 35.2}, "energy_without_thermal_terms_by_ωB97M-V_kJ_per_mol": -22.0, "centre": "Si2", "centre's_charge": -0.0, "centre's_neighbours": [{"atoms": "Si2–Si4", "group": "SiH₃, which leaves", "length_ang": 2.346, "bond_order": 1.0, "charge": 0.41}, {"atoms": "Si2–Si1", "group": "SiH₃", "length_ang": 2.346, "bond_order": 1.0, "charge": 0.41, "angle_from_the_leaving_atom": 109}, {"atoms": "Si2–Si3", "group": "SiH₃", "length_ang": 2.346, "bond_order": 1.0, "charge": 0.41, "angle_from_the_leaving_atom": 109}, {"atoms": "Si2–H13", "group": "H", "length_ang": 1.485, "bond_order": 0.96, "charge": -0.09, "angle_from_the_leaving_atom": 110}]}, {"point": "saddle 1", "what": "Between the two ends of its descents, Si2–O5 forms, Si2–Si4 breaks, H22 moves from F6 to O7, H23 moves from O7 to O9, H25 moves from O8 to F6, H26 moves from O5 to O8 and H27 moves from O9 to Si4.", "unstable_mode_per_cm": "425i", "that_mode_mostly_changes": ["O7–H23", "O9–H23"], "free_energy_at_25_C_kJ_per_mol": {"ωB97M-V": 153.6, "PBE0-D3(BJ)": 151.3, "r²SCAN-D4": 147.7, "LC-ωPBE-D3(BJ)": 162.9, "CCSD(T)": 175.3, "ωB97M-V in C-PCM": 166.7}, "energy_without_thermal_terms_by_ωB97M-V_kJ_per_mol": 109.0, "centre": "Si2", "centre's_charge": 0.6, "centre's_neighbours": [{"atoms": "Si2–Si4", "group": "SiH₃, which leaves", "length_ang": 3.339, "bond_order": 0.17, "charge": -0.2}, {"atoms": "Si2–Si1", "group": "SiH₃", "length_ang": 2.344, "bond_order": 0.97, "charge": 0.35, "angle_from_the_leaving_atom": 72}, {"atoms": "Si2–Si3", "group": "SiH₃", "length_ang": 2.355, "bond_order": 0.96, "charge": 0.36, "angle_from_the_leaving_atom": 75}, {"atoms": "Si2–O5", "group": "OH", "length_ang": 1.72, "bond_order": 0.62, "charge": -0.87, "hydrogen_bonds_accepted": 1, "angle_from_the_leaving_atom": 179}, {"atoms": "Si2–H13", "group": "H", "length_ang": 1.477, "bond_order": 0.93, "charge": -0.14, "angle_from_the_leaving_atom": 81}], "other_changing_bonds": [{"atoms": "F6–H22", "length_ang": 1.605, "bond_order": 0.12}, {"atoms": "F6–H25", "length_ang": 1.063, "bond_order": 0.49}, {"atoms": "O7–H23", "length_ang": 1.224, "bond_order": 0.4}, {"atoms": "O8–H25", "length_ang": 1.312, "bond_order": 0.33}, {"atoms": "O9–H23", "length_ang": 1.191, "bond_order": 0.43}, {"atoms": "O9–H27", "length_ang": 1.021, "bond_order": 0.69}]}, {"point": "the products' complex", "molecules": "Si₃H₈O + SiH₄ + HF + 3 H₂O", "free_energy_at_25_C_kJ_per_mol": {"ωB97M-V": -24.4, "PBE0-D3(BJ)": -4.7, "r²SCAN-D4": -15.9, "LC-ωPBE-D3(BJ)": -13.8, "CCSD(T)": -15.6, "ωB97M-V in C-PCM": -23.1}, "energy_without_thermal_terms_by_ωB97M-V_kJ_per_mol": -69.5, "centre": "Si2", "centre's_charge": 0.68, "centre's_neighbours": [{"atoms": "Si2–Si4", "group": "SiH₄, which leaves", "length_ang": 4.202, "bond_order": 0, "charge": 0.57}, {"atoms": "Si2–Si1", "group": "SiH₃", "length_ang": 2.356, "bond_order": 0.96, "charge": 0.34}, {"atoms": "Si2–Si3", "group": "SiH₃", "length_ang": 2.348, "bond_order": 0.98, "charge": 0.37}, {"atoms": "Si2–O7", "group": "OH", "length_ang": 1.665, "bond_order": 0.75, "charge": -0.88, "hydrogen_bonds_accepted": 1}, {"atoms": "Si2–H13", "group": "H", "length_ang": 1.493, "bond_order": 0.9, "charge": -0.16}]}], "barrier": {"at_25_C_kJ_per_mol": {"ωB97M-V": 153.6, "PBE0-D3(BJ)": 151.3, "r²SCAN-D4": 147.7, "LC-ωPBE-D3(BJ)": 162.9, "CCSD(T)": 175.3, "ωB97M-V in C-PCM": 166.7}, "range_over_the_methods_kJ_per_mol": 27.6, "that_range_as_percent_of_ωB97M-V's_barrier": 18, "by_ωB97M-V_it_runs": "from the separate reactants to saddle 1", "its_parts_by_ωB97M-V_kJ_per_mol": {"energy_in_a_vacuum": 165.3, "the_continuum": -56.2, "zero_point_energy": -8.6, "thermal_enthalpy": -1.0, "minus_T_times_entropy": 54.1}, "the_same_rise_by_the_structures'_B3LYP-D4_kJ_per_mol": 169.0}, "rates": [{"celsius": 25, "barrier_by_ωB97M-V_kJ_per_mol": 153.6, "log10_of_the_rate_per_second_with_1_mol_per_L_of_etchant": {"ωB97M-V": -14.1, "PBE0-D3(BJ)": -13.7, "r²SCAN-D4": -13.1, "LC-ωPBE-D3(BJ)": -15.7, "CCSD(T)": -17.9, "ωB97M-V in C-PCM": -16.4}, "log10_of_the_dilute_rate_constant_from_the_separate_reactants_by_ωB97M-V_L_per_mol_s": -14.1}, {"celsius": 80, "barrier_by_ωB97M-V_kJ_per_mol": 163.9, "log10_of_the_rate_per_second_with_1_mol_per_L_of_etchant": {"ωB97M-V": -11.4, "PBE0-D3(BJ)": -11.0, "r²SCAN-D4": -10.5, "LC-ωPBE-D3(BJ)": -12.7, "CCSD(T)": -14.6, "ωB97M-V in C-PCM": -13.3}}], "net_reaction": {"about": "That bond's reaction with the neutral reagent, between separate molecules in the continuum with no explicit water, each at 1 mol/L but for water, which is pure. Against eight measured equilibria, ωB97M-V's net reactions are 28 kJ/mol (109%) too favourable for the four in which HF replaces a borate's OH, and 6 (47%) off on average for the rest.", "smiles": "O + [SiH3][SiH]([SiH3])[SiH3] >> O[SiH]([SiH3])[SiH3] + [SiH4]", "free_energy_at_25_C_kJ_per_mol": {"ωB97M-V": -60.4, "PBE0-D3(BJ)": -39.5, "r²SCAN-D4": -52.9, "LC-ωPBE-D3(BJ)": -45.9, "CCSD(T)": -53.1, "ωB97M-V in C-PCM": -64.4}, "energy_without_thermal_terms_by_ωB97M-V_kJ_per_mol": -42.9}, "other_saddles_or_held_points": {"about": "These are the structures' own B3LYP-D4 energies, with no thermal terms, above the reactants' complex. None is on the paths above.", "list": [{"between": ["the reactants' complex", "an adduct"], "is_a_saddle": true, "energy_kJ_per_mol": 114.7, "changing_bonds_ang": ["Si–O 2.06", "F–H 1.18", "O–H 1.17"]}, {"between": ["the products' complex", "an intermediate with the bond broken and a new group on the centre"], "is_a_saddle": true, "energy_kJ_per_mol": 124.5, "changing_bonds_ang": ["Si–H 1.92", "O–H 1.08", "O–H 1.17", "O–H 1.37"]}, {"between": ["the products' complex", "an adduct"], "is_a_saddle": true, "energy_kJ_per_mol": 142.9, "changing_bonds_ang": ["Si–Si 3.22", "Si–H 2.54", "O–H 1.51", "O–H 1.03"]}, {"between": ["the reactants' complex", "an intermediate with the bond broken and a new group on the centre"], "is_a_saddle": false, "energy_kJ_per_mol": 148.9, "changing_bonds_ang": ["Si–Si 4.21"]}]}, "starts_in_the_search": 8228, "series": ["Si–SiH₃, with H or SiH₃ on the centre, in which what changes is the number of SiH₃ groups on the centre", "SiH–SiH₃, with SiH₃ or GeH₃ on the centre, in which what changes is the number of GeH₃ groups on the centre", "MH with three M′H₃ groups, one of which leaves, in which what changes is the elements M and M′", "SiH–SiH₃, with SiH₃ or OSiH₃ on the centre, in which what changes is the number of OSiH₃ groups on the centre", "SiH(SiH₃)₂–SiH₃ with each etchant"], "structures_ang": {"the separate cluster": ["Si -0.854 -2.035 -0.219", "Si -0.554 0.232 0.304", "Si -0.176 1.452 -1.663", "Si 1.281 0.477 1.745", "H 0.366 -2.557 -0.890", "H -1.093 -2.835 1.012", "H -2.010 -2.222 -1.136", "H -1.780 0.748 0.977", "H 1.048 0.942 -2.337", "H 0.017 2.896 -1.365", "H -1.322 1.314 -2.602", "H 1.491 1.907 2.096", "H 1.077 -0.292 3.001", "H 2.510 -0.028 1.078"], "the reactants' complex": ["Si -0.507 -2.580 -1.072", "Si -1.176 -0.371 -0.651", "Si -3.486 -0.313 -0.243", "Si -0.678 0.961 -2.516", "O 1.749 2.394 0.028", "F 0.743 -0.190 3.294", "O 0.233 2.322 2.315", "O 1.784 -1.595 1.648", "O 2.701 -0.118 -0.351", "H -0.728 -3.446 0.116", "H -1.307 -3.126 -2.202", "H 0.929 -2.644 -1.448", "H -0.462 0.151 0.542", "H -3.944 1.079 0.018", "H -3.840 -1.149 0.935", "H -4.223 -0.834 -1.425", "H 0.762 0.861 -2.874", "H -1.480 0.498 -3.680", "H -1.006 2.389 -2.261", "H 2.453 3.041 0.187", "H 1.202 2.398 0.853", "H 1.200 -0.791 2.590", "H -0.706 2.358 2.079", "H 0.365 1.419 2.678", "H 2.553 -2.055 2.021", "H 2.133 -1.051 0.878", "H 2.356 0.807 -0.245", "H 2.379 -0.416 -1.216"], "saddle 1": ["Si -0.340 2.306 0.398", "Si -0.756 0.019 0.703", "Si -0.812 -0.700 2.945", "Si 2.290 0.671 1.907", "O -2.325 -0.301 0.075", "F -0.739 -1.776 -3.263", "O 0.660 0.380 -2.852", "O -2.699 -1.952 -1.933", "O 2.454 0.042 -1.270", "H -1.605 2.989 -0.020", "H 0.098 2.967 1.655", "H 0.659 2.581 -0.666", "H 0.028 -0.884 -0.165", "H -0.947 0.444 3.884", "H 0.366 -1.510 3.351", "H -2.020 -1.558 3.126", "H 3.222 -0.420 2.407", "H 3.287 1.814 1.795", "H 1.651 1.056 3.222", "H -3.084 0.170 0.452", "H -2.792 -2.848 -1.571", "H 0.133 -0.453 -3.013", "H 1.564 0.190 -2.049", "H 1.027 0.653 -3.709", "H -1.611 -1.870 -2.662", "H -2.607 -1.339 -1.142", "H 2.153 0.215 -0.310", "H 2.746 -0.886 -1.297"], "the products' complex": ["Si 1.978 0.820 2.668", "Si 1.993 -0.546 0.749", "Si 1.567 -2.791 1.291", "Si -1.992 0.658 1.328", "O -0.915 -1.667 -1.675", "F -1.465 2.230 -2.954", "O 0.843 -0.089 -0.366", "O 0.576 2.421 -1.158", "O -2.415 0.029 -3.060", "H 0.813 0.532 3.544", "H 1.944 2.261 2.299", "H 3.221 0.564 3.447", "H 3.357 -0.448 0.149", "H 0.236 -2.935 1.938", "H 2.608 -3.270 2.239", "H 1.598 -3.652 0.078", "H -0.981 1.723 1.528", "H -3.186 0.971 2.155", "H -1.439 -0.649 1.752", "H -0.175 2.404 -1.792", "H -0.395 -2.254 -2.245", "H 0.767 0.869 -0.648", "H -2.462 -0.283 -3.978", "H -2.391 0.606 -0.097", "H -0.246 -1.109 -1.201", "H 0.267 2.963 -0.416", "H -1.843 -0.635 -2.569", "H -1.865 1.278 -3.009"]}, "run_times": ["search by a learned potential (OrbMol-v2) plus a model of solvation (28 atoms): 903 s on 32 vCPUs (Intel Xeon).", "convergence of saddles, with the descents to their ends, by B3LYP-D4 in C-PCM water, in PySCF, 7 runs (28 atoms): 461 to 1,973 s each on 8 vCPUs (AMD EPYC, Intel Xeon).", "relaxation of the lowest candidates by B3LYP-D4 in C-PCM water, in PySCF, 3 runs (28 atoms): 109 to 535 s each on 8 vCPUs (AMD EPYC, Intel Xeon).", "vibrations by B3LYP-D4 in C-PCM water, in PySCF, 4 runs (14 to 28 atoms): 98 to 1,191 s each on 16 vCPUs (AMD EPYC, Intel Xeon).", "def2-TZVPD single points in PySCF, in four functionals in SMD water, and in ωB97M-V also in C-PCM and a vacuum, 12 runs (3 to 28 atoms): 18 to 756 s each on 4 vCPUs (AMD EPYC).", "search by a learned potential (OrbMol-v2) plus a model of solvation, 3 runs (12 to 14 atoms): 17 to 386 s each on 16 vCPUs (AMD EPYC).", "relaxation of the lowest candidates by B3LYP-D4 in C-PCM water, in PySCF, 5 runs (3 to 14 atoms): 15 to 144 s each on 4 vCPUs (AMD EPYC).", "vibrations by B3LYP-D4 in C-PCM water, in PySCF, 4 runs (3 to 14 atoms): 7 to 233 s each on 4 vCPUs (AMD EPYC).", "search by a learned potential (OrbMol-v2) plus a model of solvation, 2 runs (3 to 5 atoms): 10 to 16 s each on 4 vCPUs (AMD EPYC)."]}